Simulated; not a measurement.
{"formula": "Sr3ZnCoO6", "space_group": "C2/c", "property": "electronic permittivity and Born charges", "method": {"name": "HSE06 perturbation theory, with the ions held, on the structure from r²SCAN+U (U = 2.3 eV on Co), in its magnetic order", "program": "dft", "known_error": "In our tests of HSE06 on 15 magnetic insulators, beside four in which it gave no value or didn't finish, the electronic permittivity was typically 6% from the measured one, and no crystal's mean error was much over 10%, except in two compounds of Eu, whose values were 20 and 51% too high."}, "notes": ["The indices and the reflectance, at normal incidence, hold well below the gap and above the vibrations, and the polarisability is by Clausius and Mossotti's relation. A single permittivity is a mean over directions, and the single index and the reflectance follow from the mean electronic permittivity. The principal indices are listed lowest first, and the birefringence is their spread.", "Tensors have x along a and y in the plane of a and b, and a Born tensor is that of the atom at its site's listed position, with a row for each direction of the field. An element's sites are numbered in the structure's order.", "The structure's stability wasn't tested in HSE06.", "The remaining notes are on the crystal's structure and ground state.", "The crystal's structure is within 0.1 Å of space group R-3c.", "In our tests on oxides, the gap in r²SCAN with a U missed measured ones by 0.5 eV on average, and was about as often too wide as too narrow.", "r²SCAN+U can choose the wrong magnetic order, or give one to a crystal that really has none.", "With a U, an order of the d orbitals can distort a crystal far more than it really does."], "caution": "The crystal's structure or ground state is in some doubt; see the notes after the results.", "structure": {"cell": {"a": 9.02, "b": 9.495, "c": 6.632, "beta": 93.65}, "sites": [["Sr", "4e", 0, 0.1143, 0.25], ["Sr", "8f", 0.1827, 0.4318, 0.3858], ["Zn", "4e", 0, 0.7476, 0.25], ["Co", "4c", 0.25, 0.25, 0], ["O", "8f", 0.0702, 0.3441, 0.0441], ["O", "8f", 0.1321, 0.0929, 0.9143], ["O", "8f", 0.2231, 0.3151, 0.7237]], "relaxed_in": "r²SCAN+U (U = 2.3 eV on Co)", "starting_structure": "a measured one from the Crystallography Open Database"}, "values": {"electronic_permittivity": 4.41, "refractive_index": 2.1, "principal_refractive_indices": [2.049, 2.055, 2.191], "birefringence": 0.142, "reflectance_below_the_gap": 0.126, "electronic_polarisability_Å3_per_formula_unit": 18.0, "electronic_permittivity_tensor": [[4.59, 0, 0.29], [0, 4.22, 0], [0.29, 0, 4.41]], "born_charges_e": [{"site": "Sr1", "mean": 2.64, "tensor": [[2.92, 0, -0.43], [0, 2.66, 0], [-0.46, 0, 2.33]]}, {"site": "Sr2", "mean": 2.64, "tensor": [[2.23, 0.19, -0.18], [0.23, 2.9, 0.37], [-0.17, 0.3, 2.78]]}, {"site": "Zn", "mean": 2.1, "tensor": [[2.85, 0, 1.19], [0, 1.26, 0], [1.18, 0, 2.18]]}, {"site": "Co", "mean": 2.96, "tensor": [[3.44, -0.02, 0.32], [0.01, 2.78, 0.13], [0.36, 0.19, 2.68]]}, {"site": "O1", "mean": -2.18, "tensor": [[-2.9, 0.7, 0.24], [0.56, -1.9, -0.16], [0.06, -0.23, -1.75]]}, {"site": "O2", "mean": -2.17, "tensor": [[-2.13, -0.64, -0.36], [-0.54, -2.65, -0.27], [-0.39, -0.47, -1.75]]}, {"site": "O3", "mean": -2.13, "tensor": [[-1.81, 0.03, -0.24], [-0.14, -1.7, 0.51], [-0.04, 0.49, -2.88]]}]}, "ground_state": {"method": "r²SCAN+U", "program": "dft", "energy_above_hull_meV_per_atom": 0, "magnetic_order": "antiferromagnetic", "kind_of_order_is_decided_in_this_method": false}, "notes_on_the_results": {"notes": ["The remaining notes are on the crystal's structure and ground state.", "The crystal's relaxation began in space group R-3c with 22 atoms in the primitive cell, and didn't keep that symmetry.", "The magnetic order is undecided, since the lowest states are too close to rank with confidence."]}, "run_times": {"this_property": ["HSE06 single point (22 atoms, 16 k-points, spin-polarised): 23 min on 16 vCPUs (AMD EPYC).", "HSE06 DFPT permittivity and Born charges with their ground state, 2 runs (22 atoms, spin-polarised): 26 min (16 k-points) and 73 min (75 k-points) on 32 vCPUs (AMD EPYC).", "PBEsol+U single point, 4 runs (22 atoms, spin-polarised): from 11 s (16 k-points, light settings) to 29 s (36 k-points) on 4 vCPUs (AMD EPYC), summing to 82 s.", "PBEsol+U single point (22 atoms, 128 k-points, spin-polarised): 27 s on 16 vCPUs (AMD EPYC).", "PBEsol+U search for the lowest filling of the orbitals, 2 runs (22 atoms, 12 k-points, spin-polarised, light settings): 16 to 95 s each on 4 vCPUs (AMD EPYC).", "PBEsol+U single point with band energies, 2 runs (22 atoms, 128 k-points, spin-polarised): 36 s (bands at 81 k-points) and 52 s (bands at 146 k-points) on 16 vCPUs (AMD EPYC).", "Together these used 60 vCPU-hours."]}}